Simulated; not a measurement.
{"formula": "MgNiGe2O6", "space_group": "C2/c", "property": "lattice thermal conductivity", "of": {"temperature_K": 300}, "method": {"name": "the phonons' Boltzmann equation with three-phonon, four-phonon and isotope scattering but none by spins, and wave-like tunnelling between branches, on forces from r²SCAN+U", "program": "The DFT code, phono3py 4.13 and FourPhonon 1.3, with our own scripts for the force constants", "known_error": "In our test of r²SCAN near 300 K on 44 crystals that are bonded in three dimensions, it lay typically 13% above single crystals' measured values and 50% above polycrystals', and one in ten was off by a factor of 2. None of those was a metal or a magnet, or held hydrogen."}, "notes": ["The crystal is taken as perfectly ordered, and any mixing of its elements on one kind of site, as in a solid solution, would usually lower the conductivity, and greatly if their masses differ widely.", "The conductivity is a mean over directions, for the perfect lattice as it is at 0 K, whether or not that survives to this temperature.", "The force constants were fitted to the forces in 36 randomly displaced supercells, with Born charges found by perturbation theory with PBEsol+U, on the crystal as relaxed in that, with a U of 6.2 eV on Ni.", "The forces are those of the antiferromagnetic state that was calculated, at 0 K. Heat that the spins carry is left out, and so is their scattering of phonons. That scattering would lower the lattice's part, above all where the spins are disordered. In our test at 300 K, MnF₂, MnO and MnTe, and NiO and Fe₂O₃ with a U, came out at 0.7 to 1.4 times their measured conductivities, but Cr₂O₃ at 3.4 times.", "The strongest bonds set the cubic forces' share, which says little of a loosely held atom.", "The carriers' medians are weighted by the heat that each mode carries, and that of the free path needn't be the product of the other two. These medians follow whichever modes still carry the heat, so more scattering can raise them.", "Branches are counted from the lowest at each wavevector.", "The phonons' mesh has 350 wavevectors, and a listed mode's share of the heat is that of all its equivalent wavevectors together. The modes nearest Γ also stand for the longer waves that the mesh misses, so their shares, and those of the lowest frequencies, depend on the mesh.", "Tunnelling between branches is in the conductivity, and is left out of the shares of the heat and of the medians.", "An element's sites are numbered in the order in which the structure lists them.", "The heat capacity and the diffusivity too are the vibrations' alone.", "Wavevectors q are in the reciprocal axes of the conventional cell.", "The remaining notes are on the crystal's structure and ground state.", "In our tests on oxides of divalent Mn or Ni, the gap in r²SCAN with a U was mostly too narrow, by up to 1.8 eV.", "r²SCAN+U can choose the wrong magnetic order, or give one to a crystal that really has none."], "values": {"conductivity_W_per_m_K": 7.6, "conductivity_by_axis_W_per_m_K": {"a": 7.2, "b": 5.8, "c": 9.7}, "isotopically_pure_conductivity_W_per_m_K": 7.6, "conductivity_in_100_nm_grains_W_per_m_K": 4.7, "conductivity_by_axis_within_one_100_nm_grain_W_per_m_K": {"a": 4.4, "b": 3.6, "c": 6.4}, "frequency_below_which_heat_is_carried_in_100_nm_grains_cm-1": {"50%": 84, "90%": 226}, "percent_of_heat_by_the_lowest_three_branches_in_100_nm_grains": 63, "lattice_thermal_diffusivity_mm2_per_s": 2.9, "isochoric_heat_capacity_MJ_per_m3_K": 2.58, "heat_carriers": {"median_free_path_nm": 55, "median_speed_km_per_s": 3.2, "median_lifetime_ps": 15, "percent_of_heat_capacity_that_carries_half_the_heat": 0.68}, "frequency_below_which_heat_is_carried_cm-1": {"50%": 61, "90%": 181}, "percent_of_heat_by_frequency_cm-1": {"0 to 50": 36, "50 to 75": 27, "75 to 100": 13, "100 to 125": 5, "125 to 150": 4, "150 to 175": 4, "175 to 200": 3, "200 to 225": 2, "225 to 250": 1, "over 250": 5}, "percent_of_heat_by_branch": {"1": 31, "2": 27, "3": 18, "4": 3, "5": 2, "6": 2, "7 to 60": 16}, "modes_that_carry_the_most_heat": [{"branch": 2, "at": "q = (0, 0, 1/7)", "equivalent_wavevectors": 2, "frequency_cm-1": 33, "speed_km_per_s": 3.8, "lifetime_ps": 99, "percent_of_heat": 4.1}, {"branch": 1, "at": "q = (0, 1/5, 0)", "equivalent_wavevectors": 2, "frequency_cm-1": 27, "speed_km_per_s": 3.5, "lifetime_ps": 120, "percent_of_heat": 3.8}, {"branch": 3, "at": "q = (1/5, 0, 0)", "equivalent_wavevectors": 2, "frequency_cm-1": 50, "speed_km_per_s": 7.0, "lifetime_ps": 26, "percent_of_heat": 2.8}, {"branch": 1, "at": "q = (1/5, 1/5, −1/7)", "equivalent_wavevectors": 4, "frequency_cm-1": 35, "speed_km_per_s": 2.8, "lifetime_ps": 75, "percent_of_heat": 2.8}, {"branch": 1, "at": "q = (1/5, 1/5, 0)", "equivalent_wavevectors": 4, "frequency_cm-1": 32, "speed_km_per_s": 3.4, "lifetime_ps": 47, "percent_of_heat": 2.3}, {"branch": 3, "at": "q = (1/5, 0, −1/7)", "equivalent_wavevectors": 2, "frequency_cm-1": 57, "speed_km_per_s": 5.9, "lifetime_ps": 23, "percent_of_heat": 2.3}, {"branch": 1, "at": "q = (1/5, 0, −1/7)", "equivalent_wavevectors": 2, "frequency_cm-1": 30, "speed_km_per_s": 3.7, "lifetime_ps": 56, "percent_of_heat": 2.3}, {"branch": 3, "at": "q = (0, 0, 1/7)", "equivalent_wavevectors": 2, "frequency_cm-1": 60, "speed_km_per_s": 6.2, "lifetime_ps": 20, "percent_of_heat": 2.2}], "heat_capacity_weighted_anharmonic_linewidth_percent_of_frequency": 1.7, "cubic_forces_at_classical_thermal_displacements_percent_of_harmonic": 15, "four_phonon_percent_of_heat_carrying_phonons_scattering": 6, "tunnelling_percent_of_conductivity": 6}, "structure": {"cell": {"a": 10.534, "b": 8.825, "c": 5.483, "beta": 113.36}, "sites": [["Mg", "4e", 0, 0.2416, 0.25], ["Ni", "4e", 0, 0.5916, 0.25], ["Ge", "8f", 0.2097, 0.0929, 0.7064], ["O", "8f", 0.1104, 0.4078, 0.1581], ["O", "8f", 0.1179, 0.2585, 0.6551], ["O", "8f", 0.1458, 0.0468, 0.3595]], "relaxed_in": "r²SCAN+U (U = 2.4 eV on Ni)", "starting_structure": "a calculated one from the Alexandria database"}, "ground_state": {"method": "r²SCAN+U", "program": "dft", "energy_above_hull_meV_per_atom": 54, "magnetic_order": "antiferromagnetic"}, "notes_on_the_results": {"notes": ["The conductivity would be 6% higher without four-phonon scattering, and unchanged in the relaxation-time approximation.", "Our own correction for the longest sound waves, which phono3py's mesh samples poorly, gives 16% of the conductivity.", "The grains' walls are taken to scatter every phonon. The conductivity in grains includes 0.49 W/(m K) of tunnelling, which was calculated again with the walls' scattering added to the modes' widths. The values by axis within one grain include tunnelling.", "Tunnelling isn't calculated again for the mean values without four-phonon scattering and with one isotope of each element, but is held at 0.48 W/(m K).", "By the fitted force constants, the lowest optical mode at Γ is 87 cm⁻¹, moving the atoms mostly along c, with 62% of its kinetic energy on Ge and 36% on O (29% on O3); and the lowest mode of the waves that double the cell, at q = (1/2, 1/2, 0), is 71 cm⁻¹, with 49% of its kinetic energy on Ge, 28% on O (12% on O3) and 17% on Ni. A mode can be low because its atoms are heavy, so these shares needn't show which atom is held most loosely.", "A separate calculation of its harmonic spectrum, by frozen waves, found no imaginary mode at its own wavevectors.", "The remaining notes are on the crystal's structure and ground state.", "Another structure of this formula, one from the Materials Project in space group C2/c too but with its atoms arranged differently, lies 41 meV per atom below the crystal."]}, "run_times": {"this_property": ["Drawing of randomly displaced supercells: 2 s on 4 vCPUs (AMD EPYC).", "r²SCAN+U single point, 40 runs (spin-polarised): from 30 s (120 atoms, 2 k-points) to 4.5 min (200 atoms, 4 k-points) on 16 vCPUs (Intel Xeon), summing to 67 min.", "PBEsol+U single point, 2 runs (40 atoms, spin-polarised): 14 s (24 k-points) and 41 s (90 k-points) on 16 vCPUs (Intel Xeon).", "PBEsol+U relaxation (40 atoms, 24 k-points, spin-polarised, 6 steps): 22 s on 16 vCPUs (Intel Xeon).", "PBEsol+U single point with band energies, 2 runs (40 atoms, 90 k-points, spin-polarised): 34 s (bands at 10 k-points) and 46 s (bands at 47 k-points) on 16 vCPUs (Intel Xeon).", "PBEsol+U DFPT permittivity and Born charges with their ground state (40 atoms, 45 k-points, further k-points of its own for the field's response, spin-polarised): 3.1 min on 16 vCPUs (Intel Xeon).", "phono3py and FourPhonon, phonon Boltzmann transport with three-phonon scattering and randomly sampled four-phonon processes, after a fit of force constants to given forces (20 atoms, 350 three-phonon q-points): 6.6 min on 16 vCPUs (Intel Xeon).", "Together these used 21 vCPU-hours."]}}